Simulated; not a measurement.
{"formula": "MgScGaCl6", "space_group": "P-31c", "property": "electric field gradients and quadrupole couplings", "method": {"name": "r²SCAN+rVV10", "program": "dft", "known_error": "In our tests on 74 crystals, 83 quadrupole couplings of various elements lay typically 10% from the measured ones, and within 25% four times in five, though small ones can be far off."}, "notes": ["The gradients are for atoms at rest. Vzz is the tensor's principal value of largest size. A coupling is the size of eQVzz/h, for the isotope's tabulated quadrupole moment Q (Stone, IAEA, INDC(NDS)-0833, 2021).", "The remaining notes are on the crystal's structure and ground state.", "The gap of a halide in r²SCAN+rVV10 is typically 25 to 35% too narrow, by our tests."], "values": {"sites": {"Mg": {"Vzz_1e21_V_per_m2": 0.0}, "Sc": {"Vzz_1e21_V_per_m2": 0.111, "asymmetry": 0.0, "isotope": "45Sc", "quadrupole_coupling_size_MHz": 0.593, "highest_NQR_line_MHz": 0.127}, "Ga": {"Vzz_1e21_V_per_m2": -0.46, "asymmetry": 0.0, "isotope": "69Ga", "quadrupole_coupling_size_MHz": 1.91, "highest_NQR_line_MHz": 0.954}, "Cl": {"Vzz_1e21_V_per_m2": -5.7, "asymmetry": 0.33, "Vzz_axis": "at 84° to its shortest bond (to Sc)", "isotope": "35Cl", "quadrupole_coupling_size_MHz": 11.3, "highest_NQR_line_MHz": 5.73}}}, "structure": {"cell": {"a": 6.466, "c": 12.703}, "sites": [["Mg", "2c", "1/3", "2/3", 0.25], ["Sc", "2d", "2/3", "1/3", 0.25], ["Ga", "2b", 0, 0, 0], ["Cl", "12i", 0.0007, 0.3699, 0.6379]], "relaxed_in": "r²SCAN+rVV10", "starting_structure": "a calculated one from the Alexandria database"}, "ground_state": {"method": "r²SCAN+rVV10", "program": "dft", "energy_above_hull_meV_per_atom": 49, "magnetic_order": "none"}, "notes_on_the_results": {"notes": ["By Löwdin's projections, Cl's p orbital along the axis of Vzz holds 1.91 electrons, and the two across it 1.82 each on average. These counts move charge from anions to cations, so they compare only between sites with like neighbours, and to about 0.03 electron. In our tests an imbalance of under 0.2 electron followed the gradient poorly.", "At Mg, Vzz is under 0.005 in size, and is counted as zero."]}, "run_times": {"this_property": ["r²SCAN+rVV10 single point with electric field gradients (18 atoms, 108 k-points): 5 s on 16 vCPUs (AMD EPYC).", "r²SCAN+rVV10 single point (18 atoms, 108 k-points): 6 s on 16 vCPUs (AMD EPYC).", "Together these used 2.9 vCPU-minutes."]}}